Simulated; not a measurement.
{"material": "amorphous Hf₆₅Sc₃₅ oxynitride with 50% N", "nominal_atomic_percent": {"Hf": 26.42, "N": 29.67, "O": 29.67, "Sc": 14.23}, "how_its_cells_were_made": "The learned potential PET-MAD-S 1.6 cooled 6 melts of about 101 atoms (starting temperature 4400 to 4500 K) at 97 to 290 K/ps, with its pressure corrected to DFT's, to 45% of their starting temperature, and then to 300 K in a few ps. VASP, in r²SCAN+rVV10 without spin, then relaxed each glass's atoms and volume at 0 K. Springs kept the hot anions from pairing. So fast a quench leaves more disorder than a real glass has, and the composition may really crystallise or unmix.", "cell": "Number 4 of 6. One cell's values scatter about the glass's.", "atoms_in_the_cell": {"Hf": 27, "N": 30, "O": 30, "Sc": 14}, "structure": {"method": "A learned potential's quench, last relaxed in r²SCAN+rVV10 by our DFT code.", "cubic_cell_side_angstrom": 10.903, "positions_angstrom": {"Hf": [[4.67, 10.48, 5.03], [6.94, 1.84, 4.82], [2.8, 2.94, 9.75], [2.43, 5.71, 3.92], [1.91, 8.47, 5.02], [0.27, 1.13, 10.79], [4.52, 8.15, 2.6], [7.95, 0.66, 10.69], [6.8, 4.81, 6.56], [7.78, 6.77, 0.66], [1.24, 1.41, 5.17], [4.15, 0.32, 10.64], [2.12, 10.57, 2.5], [8.52, 3.74, 1.48], [4.65, 2.39, 6.99], [2.72, 10.71, 7.95], [10.2, 6.57, 3.44], [4.72, 8.22, 7.68], [7.6, 3.51, 9.43], [6.01, 4.82, 3.55], [9.44, 2.17, 7.28], [9.95, 6.77, 6.67], [10.23, 8.88, 0.56], [3.86, 5.18, 1.27], [2.69, 8.39, 10.53], [6.87, 10.13, 2.6], [1.45, 4.65, 6.61]], "N": [[5.92, 8.99, 4.19], [3.41, 9.27, 6.57], [6.06, 0.12, 0.72], [0.95, 3.24, 10.61], [7.16, 2.6, 0.26], [2.17, 1.6, 3.02], [8.27, 3.07, 5.97], [10.03, 4.63, 2.66], [1.51, 9.24, 8.89], [3.37, 9.81, 1.02], [4.38, 6.19, 3.3], [2.34, 6.53, 5.93], [3.27, 9.42, 3.79], [5.51, 3.47, 5.22], [4.34, 9.59, 9.3], [2.99, 3.79, 7.78], [1.14, 7.33, 3.5], [5.99, 0.8, 6.35], [9.69, 1.97, 1.08], [2.13, 4.85, 2.04], [8.01, 1.55, 8.77], [8.68, 4.99, 10.7], [5.96, 3.83, 8.16], [3.27, 1.3, 5.72], [6.42, 8.32, 1.64], [10.58, 5.49, 5.25], [0.4, 5.92, 8.03], [5.5, 0.88, 3.49], [5.5, 6.42, 6.86], [0.41, 10.59, 1.37]], "O": [[2.23, 3.85, 4.78], [9.15, 8.69, 7.41], [6.95, 5.33, 1.82], [0.38, 8.54, 6.4], [10.64, 2.12, 3.83], [7.34, 9.84, 9.5], [9.97, 10.68, 9.89], [9.18, 0.2, 6.69], [6.57, 8.87, 7.11], [0.93, 0.43, 7.1], [0.24, 2.9, 6.29], [8.34, 0.04, 4.01], [7.31, 5.77, 4.72], [2.13, 0.85, 9.92], [9.57, 3.64, 8.62], [3.93, 7.18, 0.78], [4.06, 2.22, 0.37], [4.09, 1.34, 8.65], [3.83, 4.64, 10.25], [8.61, 10.26, 1.42], [0.55, 10.41, 4.37], [7.38, 3.06, 3.13], [6.47, 7.15, 9.97], [9.07, 7.84, 10.19], [4.72, 3.64, 2.44], [8.24, 6.1, 7.45], [9.03, 7.86, 4.83], [3.4, 7.08, 8.87], [9.31, 7.57, 1.85], [0.94, 7.79, 0.33]], "Sc": [[0.8, 3.33, 2.07], [10.66, 9.9, 8.08], [9.88, 0.61, 2.63], [10.59, 4.82, 9.79], [7.81, 7.83, 8.61], [4.36, 5.26, 8.38], [5.72, 2.07, 1.6], [9.74, 3.75, 4.6], [5.89, 8.98, 10.67], [1.74, 7.47, 7.77], [9.64, 9.72, 5.29], [7.32, 10.79, 7.66], [3.75, 2.5, 3.94], [6.85, 7.66, 5.4]]}}, "density": {"method": "The volume that VASP's r²SCAN+rVV10 gave after the learned potential's quench.", "known_error": "It was 4% from the measured density (root mean square) in 45 oxide glasses and dense films.", "g_per_cm3": 8.13}, "thermal_conductivity": {"method": "Calculated by the harmonic theory of Allen and Feldman, in r²SCAN+rVV10 without spin, by our plane-wave PAW DFT code. That relaxed the cell's atoms again at its volume, to 0.003 eV/Å, and found its force constants by perturbation theory, at 500 eV and Γ. They were interpolated to 4×4×4 wavevectors, with the long-ranged forces of the Born charges. A mode's diffusivity sums its couplings to the others by the heat flux, and we gave that sum's delta function a Gaussian's standard deviation of 1.1 meV, which is four spacings of the lower half of the modes. The modes have Bose–Einstein statistics, and the structure is frozen at every temperature. Anharmonicity, the long free paths of sound waves, any electrons' heat and a film's interfaces are left out.", "known_error": "It usually reads low, and it failed its check on films. For about 55 bulk oxide glasses at room temperature, it gave a median 0.8 of the measured value, and 0.65 to 1.1 for eight in ten. About a quarter of those were measured as diffusivities, which we multiplied by our own heat capacities. For 19 oxide and nitride films the median was 0.8 too, but that range was 0.5 to 1.6, and it predicted the changes between one laboratory's films no better than assuming none. In–Zn and In–Ga–Zn oxides read 0.45 to 0.75, and no oxide of Hf or Zr could be checked. Other temperatures are nearly unchecked, and the cold values can be much lower still, as Si₃N₄'s was at 100 K.", "cautions": ["Some of these results are doubtful; see the notes after them."], "at_300_k_w_per_m_k": 0.754, "along_x_y_and_z_at_300_k_w_per_m_k": [0.719, 0.78, 0.762], "by_temperature_w_per_m_k": {"100 K": 0.364, "150 K": 0.504, "200 K": 0.613, "250 K": 0.695, "300 K": 0.754, "400 K": 0.828, "500 K": 0.869, "600 K": 0.894}, "notes_on_the_results": {"cautions": ["In this cell, the Bragg reflections are near or over our limit for a glass, so there may be some crystalline order."]}}, "dielectric_response": {"method": "Perturbation theory in r²SCAN+rVV10 by our DFT code, on a shifted 2×2×2 mesh, with the ions' part from the harmonic modes at Γ. One soft mode can dominate that part in a cell.", "known_error": "These weren't themselves checked against measurements. In 356 oxide cells both constants were a median 2% above those of a method in VASP, whose static constant erred by about 25% against measured oxides. That one was 1.6 to 1.8 times too high for five of nine films with much La or Zr, and only 0.4 to 0.6 of the four highest measured constants, those of Nb₂O₅, SrTa₂O₆, LaLuO₃ and a bismuth borate.", "electronic_dielectric_constant": 5.94, "static_dielectric_constant": 25.7, "mean_born_charges_e": {"Hf": 4.82, "N": -3.35, "O": -2.75, "Sc": 3.77}}, "notes_on_the_results": {"remarks": ["1 of the 6 melts showed Bragg peaks at first, and ended amorphous only when cooled again, faster."]}, "run_times": ["r²SCAN+rVV10 relaxation, perturbation theory with a field and Allen–Feldman sums in our DFT code (101 atoms): 947 s on 16 vCPUs (AMD EPYC)."]}